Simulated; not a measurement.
{"formula": "Cu3Fe(PO4)4", "space_group": "Pm", "property": "plasma frequency and Fermi velocity", "method": {"name": "r²SCAN+U (U = 3 eV on Cu and 2.5 eV on Fe)", "program": "The DFT code and BoltzTraP2 26.3.1", "known_error": "In our tests on 28 metals, its plasma frequencies missed the measured ones by 13% in the median and were mostly too high, most of all in the magnets Fe and FeSn, at 1.7 and 2.6 times the measured."}, "notes": ["BoltzTraP2 interpolated the bands from 545 irreducible k-points. The sums over the Fermi surface are at 300 K, without spin–orbit coupling. The plasma frequency is Drude's, unscreened. All electrons are taken to have one mean free path λ, which isn't calculated. Correlations that make electrons heavier are left out.", "These figures depend on the U, and this method can leave a real Mott insulator metallic.", "These are the figures of the magnetic order that is given, and can change much with that order.", "The remaining notes are on the crystal's structure and ground state.", "r²SCAN+U can choose the wrong magnetic order, or give one to a crystal that really has none."], "caution": "Some of these results are doubtful; see the notes after them.", "structure": {"cell": {"a": 5.05, "b": 5.94, "c": 9.917, "beta": 92.65}, "sites": [["Cu", "1a", 0, 0, 0], ["Cu", "1a", 0.2377, 0, 0.4976], ["Cu", "1b", 0.5039, 0.5, 0.8794], ["Fe", "1b", 0.8413, 0.5, 0.4015], ["P", "1a", 0.4245, 0, 0.8035], ["P", "1a", 0.8046, 0, 0.2933], ["P", "1b", 0.3237, 0.5, 0.5818], ["P", "1b", 0.9529, 0.5, 0.0802], ["O", "1a", 0.1078, 0, 0.3235], ["O", "1a", 0.1276, 0, 0.8286], ["O", "1a", 0.4546, 0, 0.6501], ["O", "1a", 0.7715, 0, 0.1378], ["O", "1b", 0.012, 0.5, 0.2318], ["O", "1b", 0.2718, 0.5, 0.7326], ["O", "1b", 0.6147, 0.5, 0.5578], ["O", "1b", 0.6507, 0.5, 0.0528], ["O", "2c", 0.0897, 0.3, 0.0126], ["O", "2c", 0.1576, 0.3082, 0.509], ["O", "2c", 0.5787, 0.1984, 0.8692], ["O", "2c", 0.6746, 0.2087, 0.3529]], "relaxed_in": "r²SCAN+U (U = 3 eV on Cu and 2.5 eV on Fe)", "starting_structure": "a calculated one from the Materials Project"}, "values": {"plasma_frequency_eV": 1.05, "rms_fermi_velocity_1e5_m_per_s": 1.88, "resistivity_times_mean_free_path_1e-16_ohm_m2": 101, "lowest_plasma_frequency_eV": 0.07, "highest_plasma_frequency_eV": 1.8, "resistivity_times_mean_free_path_along_best_axis_1e-16_ohm_m2": 34.3, "resistivity_times_mean_free_path_along_worst_axis_1e-16_ohm_m2": null, "spin_polarisation_of_current_percent": 51}, "ground_state": {"method": "r²SCAN+U", "program": "dft", "energy_above_hull_meV_per_atom": 130, "magnetic_order": "ferromagnetic", "kind_of_order_is_decided_in_this_method": false}, "notes_on_the_results": {"notes": ["The plasma frequency is 1.80 eV along b, 0.28 along c and 0.07 normal to the bc plane, with a root mean square of 1.05.", "The resistivity times λ is 34.3 × 10⁻¹⁶ Ω m² along b, 1700 along c and 8700 normal to the bc plane, with a harmonic mean of 101. A product of over 999 isn't given as a value, since it is only rough, and the k-mesh's noise can make it far too low.", "The mean plasma frequency is 0.91 eV for the majority spin and 0.52 eV for the minority spin, which add in squares. In these sums the two spins have 0.05 and 0.10 states per eV and atom, with root-mean-square velocities of 2.89 and 1.12 × 10⁵ m/s. With one relaxation time, the current's spin polarisation is 51%, in favour of the majority spin.", "A plasma frequency under 0.2 eV may be mostly the k-mesh's noise.", "Its free electrons move almost only along one direction. Such a metal often opens a gap by a Peierls distortion, which needs a larger cell or less symmetry than the relaxation allows.", "The remaining notes are on the crystal's structure and ground state.", "The magnetic order is undecided, since the lowest states are too close to rank with confidence.", "The crystal comes out as a metal with its U, which suits insulators: a U favours moments, and an order of charges or orbitals that would open a gap can be missed."]}, "run_times": {"this_property": ["r²SCAN+U single point with band energies, 6 runs (24 atoms, 300 k-points, spin-polarised): from 1.8 min (bands at 76 k-points) to 2.8 min (bands at 320 k-points) on 16 vCPUs (AMD EPYC), summing to 13 min.", "BoltzTraP2, band interpolation and Boltzmann transport, 3 runs (24 atoms, 9 bands): from 3 s (204 irreducible k-points) to 4 s (76 irreducible k-points) on 4 vCPUs (Intel Xeon), summing to 10 s.", "Together these used 3.5 vCPU-hours."]}}